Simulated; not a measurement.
{"formula": "CdSe", "space_group": "Pmmn", "property": "orbital make-up of the electronic states", "method": {"name": "r²SCAN+rVV10, with Löwdin's projections of the states", "program": "our DFT code", "known_error": "In our tests on 61 crystals, our DFT code and VASP agreed within 0.05 eV on a centre and 1 point on a share nine times in ten, but another choice of orbitals often changes a share by 10 to 60% of itself, and typically moves a centre by 0.1 eV, or by 0.3 for an early metal's d and 0.7 for a metal's p."}, "notes": ["Our DFT code projects the states on free atoms' orbitals, made orthogonal by Löwdin's method, and our own script averages over energy, so counts and shares are approximate.", "A shell's centre is the mean energy of the middle 80% of its filled states, over all its element's atoms, and its marks are the means around their 10% and 90% points. Its count includes its share of the bonds, so a formally empty shell has one too.", "In our tests against measurement (in arXiv:1505.05245 and arXiv:2007.11150), r²SCAN put the d states of Zn and Cd 1.6 to 3.2 eV too high.", "Energies are from the valence-band top, and states are counted down to −17 eV. A shell may have gaps between its marks, so its centre is a mean and needn't be a level. Weight in a distant band can pull a mark far out, and the centre too.", "The shares of the highest filled and the lowest empty state are means over any states that are degenerate with them. Those within 0.3 eV can differ, since a flatter band nearby can outweigh that state.", "These states are calculated without spin–orbit coupling, which would split Se 4p.", "The remaining notes are on the crystal's structure and ground state.", "The gap in r²SCAN+rVV10 is typically 20 to 30% too narrow, by our tests."], "caution": "Some of these results are doubtful; see the notes after them.", "structure": {"origin_choice": 2, "cell": {"a": 4.317, "b": 13.454, "c": 6.321}, "sites": [["Cd", "2a", 0.25, 0.25, 0.0788], ["Cd", "4e", 0.25, 0.6062, 0.4354], ["Se", "2b", 0.25, 0.75, 0.1585], ["Se", "4e", 0.25, 0.0912, 0.3241]], "relaxed_in": "r²SCAN+rVV10", "starting_structure": "a calculated one from the Alexandria database"}, "values": {"filled_shells": {"Cd 4d": {"electrons_per_atom": 10.0, "centre_eV": -7.91, "lower_mark_eV": -8.2, "upper_mark_eV": -7.5}, "Se 4p": {"electrons_per_atom": 5.2, "centre_eV": -1.92, "lower_mark_eV": -4.6, "upper_mark_eV": -0.6}}, "shares_within_0.3_eV_of_the_valence_band_top_percent": {"Se 4p": 92, "Cd 4d": 6, "the rest": 2}, "shares_within_0.3_eV_of_the_conduction_band_bottom_percent": {"Se 4p": 16, "Cd 4d": 1, "the rest": 83}, "shares_of_the_highest_filled_state_percent": {"Se 4p": 93, "Cd 4d": 6, "the rest": 1}, "shares_of_the_lowest_empty_state_percent": {"Se 4p": 9, "the rest": 90}}, "ground_state": {"method": "r²SCAN+rVV10", "program": "our DFT code", "energy_above_hull_meV_per_atom": 94, "magnetic_order": "none"}, "notes_on_the_results": {"notes": ["At the conduction-band bottom the band is so light that few k-points lie near it, so the shares within 0.3 eV of it may be off by 10 points.", "The rest of the states lies in shells that aren't named, such as most elements' outer s, or in no orbital, as between the atoms. At the conduction-band bottom it is so large that the named shells are a poor description. Most metals' empty p shells aren't projected on, so their neighbours' counts and shares take in part of that weight.", "The remaining notes are on the crystal's structure and ground state.", "The crystal lies 94 meV per atom above another structure of this formula, a measured one (COD 9016056) in space group P6_3mc."]}, "run_times": {"this_property": ["Our DFT code, r²SCAN+rVV10 single point with density of states (12 atoms, 72 k-points, 585-point k-mesh for the density of states): 32 s on 16 vCPUs (AMD EPYC)."]}}